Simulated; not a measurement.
{"material": "amorphous Hf₅₃Al₃₄Sr₁₃ oxynitride with 46% N", "nominal_atomic_percent": {"Al": 14.27, "Hf": 22.25, "N": 26.69, "O": 31.33, "Sr": 5.46}, "how_its_cells_were_made": "The learned potential PET-MAD-S 1.6 cooled 6 melts of about 98 atoms (starting temperature 4300 to 4500 K) at 94 to 99 K/ps, with its pressure corrected to DFT's, to 45% of their starting temperature, and then to 300 K in a few ps. VASP, in r²SCAN+rVV10 without spin, then relaxed each glass's atoms and volume at 0 K. Springs kept the hot anions from pairing. So fast a quench leaves more disorder than a real glass has, and the composition may really crystallise or unmix.", "cells": 6, "density": {"method": "The volume that VASP's r²SCAN+rVV10 gave after the learned potential's quench.", "known_error": "It was 4% from the measured density (root mean square) in 45 oxide glasses and dense films.", "g_per_cm3": 7.09}, "thermal_conductivity": {"method": "Calculated by the harmonic theory of Allen and Feldman, in r²SCAN+rVV10 without spin, by our plane-wave PAW DFT code. That relaxed each cell's atoms again at its volume, to 0.003 eV/Å, and found its force constants by perturbation theory, at 500 eV and Γ. They were interpolated to 4×4×4 wavevectors, with the long-ranged forces of the Born charges. A mode's diffusivity sums its couplings to the others by the heat flux, and we gave that sum's delta function a Gaussian's standard deviation of 1.2 to 1.3 meV, which is four spacings of the lower half of the modes. The modes have Bose–Einstein statistics, and the structure is frozen at every temperature. Anharmonicity, the long free paths of sound waves, any electrons' heat and a film's interfaces are left out.", "known_error": "It usually reads low, and it failed its check on films. For about 55 bulk oxide glasses at room temperature, it gave a median 0.8 of the measured value, and 0.65 to 1.1 for eight in ten. About a quarter of those were measured as diffusivities, which we multiplied by our own heat capacities. For 19 oxide and nitride films the median was 0.8 too, but that range was 0.5 to 1.6, and it predicted the changes between one laboratory's films no better than assuming none. In–Zn and In–Ga–Zn oxides read 0.45 to 0.75, and no oxide of Hf or Zr could be checked. Other temperatures are nearly unchecked, and the cold values can be much lower still, as Si₃N₄'s was at 100 K.", "numerical_tests": "In tests on three to fourteen oxide cells each, other k-points, a higher cutoff or HSE06 moved the value at 300 K by under 2%. Twice the atoms moved Al₂O₃'s by 2%, and SiO₂'s by −1 ± 8%. VASP's force constants, with our own sum, agreed within 3% in two cells.", "at_300_k_w_per_m_k": 0.687, "its_standard_error_over_the_cells": 0.01, "by_cell_at_300_k_w_per_m_k": {"1": 0.64, "2": 0.648, "3": 0.699, "4": 0.696, "5": 0.735, "6": 0.702}, "thermal_diffusivity_at_300_k_mm2_per_s": 0.304, "by_temperature_w_per_m_k": {"100 K": 0.337, "150 K": 0.46, "200 K": 0.557, "250 K": 0.631, "300 K": 0.687, "400 K": 0.759, "500 K": 0.801, "600 K": 0.826}}, "minimum_thermal_conductivity": {"method": "Cahill and Pohl's formula, for comparison, with the speeds of sound from Voigt's averages of VASP's r²SCAN+rVV10 elastic constants. For those a learned potential proposed how the ions follow a strain.", "known_error": "For about 75 oxides and nitrides, the value at 300 K was a median 1.0 times the measured one, and 0.7 to 1.6 for eight in ten. Such cells' Young's moduli average about a fifth under the measured ones, so the speeds are probably a tenth low.", "longitudinal_and_transverse_speeds_km_per_s": [5.12, 2.74], "at_300_k_w_per_m_k": 0.94, "at_high_temperature_w_per_m_k": 1.0}, "thermodynamics": {"method": "Our harmonic sums over the same r²SCAN+rVV10 modes of our DFT code, at constant volume.", "known_error": "They weren't checked against measurements. They leave out anharmonicity, expansion, the glass transition and the configurational entropy.", "heat_capacity_j_per_g_k": {"100 K": 0.132, "150 K": 0.195, "200 K": 0.247, "250 K": 0.288, "300 K": 0.319, "400 K": 0.36, "500 K": 0.383, "600 K": 0.398}, "vibrational_entropy_at_300_k_j_per_k_and_mole_of_atoms": 19.3, "zero_point_energy_mev_per_atom": 73.2}, "vibrations": {"method": "Our sums over the same harmonic r²SCAN+rVV10 modes and Allen–Feldman diffusivities of our DFT code, with the cells pooled. A participation ratio is 1 where all atoms share a mode's energy equally.", "known_error": "They weren't checked against measurements. In four cells of various glasses, VASP's wavenumbers agreed within about 5 cm⁻¹ (root mean square). So small a cell describes the lowest band poorly, and overstates a localised mode's participation ratio.", "columns": ["per cent of the modes", "their mean diffusivity in mm²/s", "per cent of the conductivity at 300 K", "their mean participation ratio at Γ", "per cent of the infrared intensity at Γ, by the Born charges of every cell"], "by_wavenumber_per_cm": {"0 to 100": [10.0, 0.504, 22.5, 0.2, 0.9], "100 to 200": [18.2, 0.317, 25.1, 0.25, 3.7], "200 to 300": [13.0, 0.245, 12.8, 0.33, 8.9], "300 to 400": [12.9, 0.271, 12.6, 0.32, 15.7], "400 to 500": [12.2, 0.266, 10.1, 0.29, 18.1], "500 to 600": [11.2, 0.243, 7.1, 0.27, 19.9], "600 to 700": [8.9, 0.263, 5.0, 0.26, 17.2], "700 to 800": [7.8, 0.26, 3.5, 0.21, 9.2], "800 to 900": [5.0, 0.179, 1.2, 0.13, 4.9], "900 to 1000": [0.7, 0.088, 0.1, 0.03, 1.5], "1000 to 1100": [0.1, 0.02, 0.0, 0.02, 0.1]}}, "dielectric_response": {"method": "Perturbation theory in r²SCAN+rVV10 by our DFT code, on a shifted 2×2×2 mesh, with the ions' part from the harmonic modes at Γ. One soft mode can dominate that part in a cell, so these are medians over every cell.", "known_error": "These weren't themselves checked against measurements. In 356 oxide cells both constants were a median 2% above those of a method in VASP, whose static constant erred by about 25% against measured oxides. That one was 1.6 to 1.8 times too high for five of nine films with much La or Zr, and only 0.4 to 0.6 of the four highest measured constants, those of Nb₂O₅, SrTa₂O₆, LaLuO₃ and a bismuth borate.", "electronic_dielectric_constant": 4.72, "static_dielectric_constant": 17.7, "mean_born_charges_e": {"Al": 2.76, "Hf": 4.48, "N": -2.9, "O": -2.39, "Sr": 2.6}}, "run_times": ["r²SCAN+rVV10 relaxation, perturbation theory with a field and Allen–Feldman sums in our DFT code, 6 runs (97 to 98 atoms): 635 to 820 s each on 16 vCPUs (AMD EPYC)."]}